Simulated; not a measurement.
{"material": "amorphous Sn₀.₅Ti₀.₅O₁.₄₅N₀.₃₆ on GaN", "family": "amorphous insulators on GaN and silicon carbide", "design": {"channel": "GaN", "host": "Ti", "guest": "Sn", "share": 0.5, "nitrogen": 0.2}, "what": "one cell of amorphous Sn₀.₅Ti₀.₅O₁.₄₅N₀.₃₆", "formula": "Sn19Ti19N14O55", "method": "Quenched from the melt with the learned potential PET-MAD, which also gave the vibrations, and relaxed with its cell in r²SCAN (our DFT code). The gap with vibrations is from one snapshot, so its difference from the gap at rest is noisy. A gap is at Γ. It passes over one filled level for every 20 anions, and up to as many empty ones that are spread over fewer than ten atoms. The optical permittivity is from r²SCAN in VASP.", "check_against_measurements": {"summary": "Barriers for holes were compared with 18 photoemission values from three groups, mostly of simple oxides on GaN. A change of insulator within one group's values was 0.63 eV off, against 1.03 eV for predicting no change, but among the metal oxides alone it was hardly better than predicting no change. Barriers for electrons failed the same check (1.6 eV off, no better than no change), and oxynitrides, the interface's own dipole and the other properties are unchecked.", "properties": {"barrier for holes": {"bar": "missed, with an error in a change of 0.63 eV, where 0.5 was allowed and predicting no change gives 1.03", "least_change_taken_as_resolved": "0.65 eV"}}, "failed": {"barrier for electrons": "an error in a change of 1.63 eV, against a bar of 0.50 and 1.60 for predicting no change"}}, "known_limit": "Against 12 measured cases on GaN and SiC, ten of this method's conduction edges were within about 0.8 eV, as often high as low. MgO's was about 3 eV too low, and that of an oxide of Al and Ti 1.5 eV too high. So a change in the barrier for electrons between insulators was no better than predicting none.", "caveats": ["By our own rule, a cell is partly crystallised if its cations' strongest Bragg peak is over half a perfect crystal's. Glassy ones have 0.15 to 0.4 of it, and some lie between.", "The hybrid's gaps of these glasses can miss those of real films by about 2 eV either way. Silica's is 9.9 eV against a measured 8.9 (Afanas'ev and Stesmans, 2000), and MgO's barriers on GaN are 2.3 eV for holes and 0.1 for electrons, against a measured 1.2 and 2.8 (Supardan and colleagues, 2019)."], "quench_ps": 13.8, "partly_crystallised": false, "density_g_cm3": 4.888, "optical_permittivity_zz": 5.029, "gap_ev": {"r2scan": 2.137, "hse06": 2.998, "dielectric_dependent_pbe0": 3.316, "dielectric_dependent_pbe0_with_vibrations": 3.183}, "cations": {"Sn": {"anions_around": 5.105, "median_bond_angstrom": 2.056}, "Ti": {"anions_around": 5.421, "median_bond_angstrom": 1.954}}, "largest_force_left_ev_angstrom": 0.041, "structure_from_learned_potential": {"lattice_angstrom": [[11.322, 0.0, 0.0], [0.0, 11.322, 0.0], [0.0, 0.0, 11.322]], "sites_fractional": [["Ti", 0.5932, 0.2581, 0.5473], ["Ti", 0.7061, 0.7771, 0.8175], ["Sn", 0.5716, 0.9068, 0.302], ["O", 0.3511, 0.582, 0.3785], ["O", 0.7213, 0.8906, 0.9579], ["Ti", 0.4415, 0.7065, 0.4775], ["O", 0.4542, 0.3095, 0.9631], ["Sn", 0.8823, 0.2472, 0.4359], ["N", 0.1926, 0.984, 0.4287], ["O", 0.9764, 0.5448, 0.8793], ["O", 0.013, 0.7006, 0.3907], ["Ti", 0.8238, 0.2156, 0.9409], ["O", 0.3975, 0.5742, 0.6001], ["Ti", 0.7462, 0.5332, 0.6351], ["N", 0.97, 0.2589, 0.849], ["O", 0.9151, 0.4733, 0.0922], ["O", 0.3316, 0.5014, 0.9943], ["O", 0.7463, 0.4665, 0.8046], ["O", 0.3687, 0.4051, 0.2157], ["Sn", 0.4884, 0.6329, 0.7428], ["O", 0.1289, 0.6401, 0.0486], ["Sn", 0.0605, 0.0496, 0.3341], ["N", 0.9366, 0.2603, 0.6087], ["N", 0.8843, 0.0657, 0.3512], ["O", 0.5934, 0.9807, 0.4796], ["Ti", 0.1086, 0.3739, 0.3365], ["Ti", 0.6214, 0.3686, 0.8686], ["Ti", 0.5747, 0.6871, 0.0487], ["O", 0.8018, 0.6029, 0.4729], ["Sn", 0.2288, 0.08, 0.7878], ["Sn", 0.5388, 0.1289, 0.1197], ["O", 0.4991, 0.3207, 0.4324], ["O", 0.8441, 0.7961, 0.7422], ["N", 0.0906, 0.0176, 0.6912], ["O", 0.0172, 0.8413, 0.1489], ["O", 0.8671, 0.6949, 0.1984], ["Sn", 0.7278, 0.6764, 0.3244], ["O", 0.4242, 0.7065, 0.0957], ["O", 0.4831, 0.4559, 0.7973], ["Ti", 0.855, 0.8097, 0.0596], ["Sn", 0.2929, 0.6761, 0.9848], ["O", 0.1311, 0.5379, 0.4997], ["O", 0.844, 0.9941, 0.5921], ["O", 0.6346, 0.7703, 0.1842], ["Sn", 0.0118, 0.3891, 0.7233], ["Sn", 0.3153, 0.3869, 0.8473], ["O", 0.3267, 0.9696, 0.6844], ["Sn", 0.9338, 0.1068, 0.705], ["O", 0.5173, 0.147, 0.6337], ["N", 0.6615, 0.655, 0.7011], ["Sn", 0.2894, 0.9191, 0.2874], ["O", 0.9834, 0.8283, 0.9415], ["O", 0.8292, 0.9422, 0.1426], ["O", 0.5799, 0.6636, 0.4239], ["O", 0.7094, 0.1259, 0.0427], ["Ti", 0.2025, 0.6517, 0.3926], ["Ti", 0.8146, 0.0945, 0.1825], ["O", 0.0587, 0.2223, 0.3769], ["O", 0.1682, 0.3561, 0.9671], ["O", 0.5686, 0.2996, 0.1624], ["N", 0.9273, 0.5393, 0.6492], ["O", 0.543, 0.7276, 0.8938], ["O", 0.6628, 0.3971, 0.5996], ["Ti", 0.3866, 0.4177, 0.3715], ["O", 0.2413, 0.845, 0.9893], ["Ti", 0.6595, 0.0258, 0.8931], ["Sn", 0.7416, 0.3869, 0.171], ["N", 0.7734, 0.6762, 0.9614], ["O", 0.7389, 0.8521, 0.3746], ["O", 0.2488, 0.3545, 0.4114], ["O", 0.515, 0.0495, 0.9638], ["O", 0.9515, 0.4187, 0.4028], ["Ti", 0.9608, 0.5621, 0.4857], ["O", 0.1092, 0.5391, 0.2582], ["Sn", 0.0943, 0.473, 0.0828], ["Sn", 0.075, 0.2122, 0.0019], ["O", 0.6499, 0.0576, 0.2474], ["Sn", 0.9759, 0.7059, 0.8039], ["N", 0.248, 0.7443, 0.5202], ["Sn", 0.1796, 0.8978, 0.5884], ["O", 0.4741, 0.7912, 0.6222], ["N", 0.9225, 0.1693, 0.0786], ["N", 0.7441, 0.3656, 0.9938], ["O", 0.6617, 0.2241, 0.8329], ["Ti", 0.8283, 0.5197, 0.9469], ["O", 0.7203, 0.1762, 0.4855], ["O", 0.196, 0.7609, 0.2644], ["Ti", 0.114, 0.9196, 0.0305], ["O", 0.8224, 0.0725, 0.8409], ["O", 0.1119, 0.7442, 0.7033], ["O", 0.3028, 0.2307, 0.7709], ["N", 0.423, 0.8338, 0.3683], ["Ti", 0.7632, 0.9987, 0.4623], ["O", 0.8039, 0.2634, 0.2723], ["N", 0.1541, 0.0633, 0.9507], ["Sn", 0.5021, 0.9681, 0.6312], ["O", 0.1613, 0.0096, 0.1877], ["O", 0.6207, 0.9333, 0.7604], ["Sn", 0.2251, 0.6062, 0.6529], ["O", 0.6847, 0.5202, 0.2572], ["O", 0.3222, 0.6662, 0.8087], ["N", 0.1811, 0.459, 0.7432], ["Ti", 0.0323, 0.7019, 0.2279], ["O", 0.1101, 0.3234, 0.1809], ["O", 0.4307, 0.0132, 0.2113], ["Ti", 0.4578, 0.4162, 0.0826], ["O", 0.5737, 0.5221, 0.0394]]}, "structure_after_r2scan": {"lattice_angstrom": [[11.476, -0.085, 0.261], [-0.085, 11.131, -0.08], [0.261, -0.08, 11.285]], "sites_fractional": [["Ti", 0.589, 0.2518, 0.5424], ["Ti", 0.7054, 0.7704, 0.8143], ["Sn", 0.5779, 0.9082, 0.3064], ["O", 0.3557, 0.5736, 0.3707], ["O", 0.7025, 0.8827, 0.9626], ["Ti", 0.442, 0.7023, 0.4746], ["O", 0.4885, 0.3054, 0.9732], ["Sn", 0.8867, 0.2408, 0.4291], ["N", 0.1878, 0.9834, 0.4282], ["O", 0.972, 0.5621, 0.8709], ["O", 0.0148, 0.7174, 0.3961], ["Ti", 0.8254, 0.2118, 0.9391], ["O", 0.3966, 0.5688, 0.595], ["Ti", 0.7473, 0.5255, 0.6313], ["N", 0.9705, 0.2548, 0.8394], ["O", 0.9032, 0.4735, 0.0822], ["O", 0.3377, 0.499, 0.0005], ["O", 0.743, 0.4594, 0.7955], ["O", 0.3609, 0.3783, 0.2166], ["Sn", 0.4882, 0.6268, 0.7358], ["O", 0.1295, 0.6548, 0.0419], ["Sn", 0.0602, 0.0314, 0.3237], ["N", 0.9517, 0.2413, 0.5947], ["N", 0.8857, 0.0628, 0.3493], ["O", 0.5938, 0.9803, 0.4834], ["Ti", 0.1096, 0.3684, 0.3259], ["Ti", 0.6167, 0.3519, 0.8627], ["Ti", 0.5713, 0.695, 0.0463], ["O", 0.8062, 0.6061, 0.4732], ["Sn", 0.2237, 0.083, 0.7919], ["Sn", 0.5446, 0.1353, 0.1265], ["O", 0.4876, 0.307, 0.4362], ["O", 0.854, 0.7898, 0.7596], ["N", 0.089, 0.0068, 0.7045], ["O", 0.0311, 0.8867, 0.2014], ["O", 0.8741, 0.7032, 0.1979], ["Sn", 0.7348, 0.674, 0.326], ["O", 0.4212, 0.7308, 0.0949], ["O", 0.4793, 0.4488, 0.7957], ["Ti", 0.8166, 0.8079, 0.0659], ["Sn", 0.2979, 0.6834, 0.9877], ["O", 0.1274, 0.5412, 0.4878], ["O", 0.8459, 0.984, 0.5905], ["O", 0.6495, 0.7729, 0.1774], ["Sn", 0.0143, 0.3775, 0.7061], ["Sn", 0.3021, 0.4084, 0.8386], ["O", 0.324, 0.9741, 0.6832], ["Sn", 0.934, 0.0969, 0.7037], ["O", 0.5141, 0.1473, 0.6411], ["N", 0.6622, 0.6551, 0.6942], ["Sn", 0.3006, 0.9238, 0.2912], ["O", 0.9754, 0.8339, 0.9832], ["O", 0.8321, 0.9444, 0.1425], ["O", 0.5824, 0.6671, 0.4217], ["O", 0.7104, 0.1243, 0.0442], ["Ti", 0.2117, 0.6477, 0.3784], ["Ti", 0.8144, 0.1011, 0.1852], ["O", 0.0614, 0.2145, 0.3492], ["O", 0.145, 0.3883, 0.948], ["O", 0.572, 0.3054, 0.1793], ["N", 0.9214, 0.5139, 0.6331], ["O", 0.5372, 0.7178, 0.8875], ["O", 0.6569, 0.3933, 0.5936], ["Ti", 0.3803, 0.4022, 0.3719], ["O", 0.2369, 0.8529, 0.9783], ["Ti", 0.6534, 0.0265, 0.8918], ["Sn", 0.7412, 0.3863, 0.166], ["N", 0.7548, 0.667, 0.9608], ["O", 0.74, 0.852, 0.3731], ["O", 0.239, 0.3489, 0.414], ["O", 0.5155, 0.0507, 0.9719], ["O", 0.956, 0.4113, 0.3941], ["Ti", 0.9609, 0.5583, 0.4807], ["O", 0.1043, 0.5481, 0.2564], ["Sn", 0.0761, 0.4918, 0.0826], ["Sn", 0.0712, 0.2308, 0.9976], ["O", 0.6537, 0.0622, 0.2511], ["Sn", 0.9929, 0.735, 0.8351], ["N", 0.25, 0.7408, 0.5149], ["Sn", 0.1811, 0.8968, 0.5869], ["O", 0.4673, 0.7871, 0.6254], ["N", 0.9176, 0.1752, 0.0712], ["N", 0.7374, 0.3642, 0.986], ["O", 0.6642, 0.2062, 0.8273], ["Ti", 0.8232, 0.5182, 0.9315], ["O", 0.7233, 0.1741, 0.4877], ["O", 0.2096, 0.7609, 0.2568], ["Ti", 0.125, 0.9359, 0.05], ["O", 0.8242, 0.0609, 0.8446], ["O", 0.1172, 0.7454, 0.7106], ["O", 0.3073, 0.2329, 0.8101], ["N", 0.4273, 0.8334, 0.3681], ["Ti", 0.7656, 0.9966, 0.4648], ["O", 0.805, 0.264, 0.2697], ["N", 0.1474, 0.0735, 0.9581], ["Sn", 0.5016, 0.9652, 0.6369], ["O", 0.1944, 0.0228, 0.1864], ["O", 0.6201, 0.9301, 0.7591], ["Sn", 0.222, 0.6045, 0.6426], ["O", 0.6986, 0.5106, 0.2757], ["O", 0.3168, 0.6417, 0.8116], ["N", 0.1839, 0.4429, 0.7111], ["Ti", 0.0321, 0.7286, 0.241], ["O", 0.1075, 0.3329, 0.1616], ["O", 0.4411, 0.019, 0.2203], ["Ti", 0.4563, 0.4149, 0.0875], ["O", 0.5651, 0.5352, 0.0757]]}, "run_times": ["r²SCAN and HSE06 on the channel's crystal in our DFT code (4 atoms): 11 s on 16 vCPUs (Intel Xeon).", "melt, quench and vibrations of the glass with PET-MAD, 6 runs (107 atoms): 877 to 2,845 s each on 4 vCPUs (AMD EPYC, Intel Xeon).", "r²SCAN relaxation of the glass in our DFT code, 6 runs (107 atoms): 274 to 1,668 s each on 16 vCPUs (AMD EPYC, Intel Xeon).", "levels of the glass in our DFT code, once with HSE06 and twice with dielectric-dependent PBE0, 6 runs (107 atoms): 598 to 853 s each on 16 vCPUs (Intel Xeon).", "melt and quench of the insulator on the channel with PET-MAD, 10 runs (289 atoms): 1,271 to 1,899 s each on 16 vCPUs (AMD EPYC).", "r²SCAN relaxation of the stack in our DFT code, 10 runs (379 atoms): 464 to 1,783 s each on 16 vCPUs (AMD EPYC, Intel Xeon)."]}